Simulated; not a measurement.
{"about": "The threshold displacement energy is the least kinetic energy that one atom of a crystal has to be given for a defect to be left behind. It decides which ions and electrons damage the crystal in plasma etching, ion implantation and electron microscopy, and it depends strongly on the direction of the kick.", "case": "Ga, bonded to 4 N, in GaN (wurtzite structure), kicked in one direction (random direction 2, along [−0.7 1 −0.3 0.12], 50° from pointing at a bonded neighbour)", "series": ["Displacing Ga, bonded to 4 N, in GaN (wurtzite structure), as the kick's direction (indexed in hexagonal axes) changes", "Displacing an atom A, bonded to 4 X, in crystals AX of the wurtzite structure, with the kick's direction fixed (random direction 2, along [−0.7 1 −0.3 0.12], 50° from pointing at a bonded neighbour), as the crystal changes"], "method": "Born–Oppenheimer molecular dynamics in r²SCAN, in VASP (plane waves to 400 eV, the PAW files Ga_d_GW, N_GW_new, the Γ point alone, no spin, and Gaussian smearing of 0.1 eV), in a cell of 192 atoms at the lattice constants of r²SCAN. One atom of the relaxed crystal is given the kick, and our own velocity Verlet integrator moves the atoms on VASP's forces. Friction on the half of the atoms that lie farthest from the kick stands in for the rest of the crystal. A trajectory ends once every atom is back on a site of its own element, though not necessarily its first one, or once the damage has stopped changing. What is left is then relaxed, and counts as damage if an atom is still out of place and the cell lies over 0.5 eV above the perfect one. The kick is raised in strides of 20%, or more while no atom gets far, and the first stride that leaves damage is halved. Where an atom first went over 1.8 bonds and came back, at under two thirds of the threshold, the kicks 9.5% on either side are tried too.", "limits": "The nuclei are classical and start at rest, with no thermal or zero-point motion, which would blur the threshold. The electrons stay in their lowest state without spin, so excited states and doping play no part. The cell as a whole is neutral, though a vacancy and an interstitial in it can take opposite charges. Damage counts as lasting if it's still there at the end, however small the barrier to its healing, so much of it may not survive at room temperature. A stronger kick doesn't always leave more damage, and a narrow window of damage can be missed between the kicks that were tried, or below them.", "tests_of_the_method": "The cell's size, the friction and the rules for ending a trajectory were tested without DFT, on 180 thresholds in eight classical models of Si, diamond, SiC, GaN, CdTe, quartz and MgO, against longer runs in cells of about 4,000 atoms with no friction, and with the damage relaxed in both. Of the thresholds for any damage, 60% were the same and 86% within 20%, but 8% differed by over a factor of 1.5, and those for a vacancy and an interstitial did about as well. In the same models a search in steps of 9.5% found a lower window of damage in a tenth of the cases, a median 30% lower. The PAW files' errors at short range are from two free atoms' energy in r²SCAN, in VASP at 400 eV, less that with all electrons, in PySCF. Of 24 relaxed vacancy–interstitial pairs that were drawn at random (in Al2O3, AlN, GaAs, Ge, MgO, Si3N4, SiC, SiGe, SiO2), and run for 0.5 ps at about 250 K, 24 lasted. ", "lab_check": "In tetrahedral semiconductors this method passed its check against measurements. It sets r²SCAN's least threshold for a vacancy and an interstitial, over 10 to 16 directions, against one study's least threshold for each atom, as measured by irradiation with electrons: Si in Si, 10.4 against 12.9 eV (−19%, Loferski and Rappaport, Phys. Rev. 111, 432 (1958)); Ge in Ge, 9.52 against 14.5 eV (−34%, Loferski and Rappaport, Phys. Rev. 111, 432 (1958)); C in diamond, 31.1 against 35 eV (−11%, Phys. Rev. B 14, 3690 (1976)); C in SiC (3C), 18 against 21 eV (−14%, Limoge, C. R. Physique 9, 370 (2008)); As in GaAs, 10.4 against 10 eV (+4%, Barry et al., IEEE Trans. Nucl. Sci. 37, 1726 (1990)); P in InP, 10.4 against 8 eV (+30%, Massarani and Bourgoin, Phys. Rev. B 34, 2470 (1986)); Ga in GaN, 23.7 against 19 eV (+25%, IEEE Trans. Nucl. Sci. (2002)). The median error is 19%, against a pass mark of 25%. Of the 13 pairs whose measured values differ by a factor of 1.5 or more, 11 are in the right order, against a mark of 80%, and the error in their log ratios is 32% of those ratios' size, against a mark of 50%. Our rule for an empty site was changed after InP's first results had been seen. That is 7 of the 14 atoms that were planned, and the rest were left out for their cost and their little use in chips. Indium in InP wasn't among them, as its two measurements disagree (3 to 4 eV, and 6.7), but our 10.4 eV is at least 55% over both, and with 6.7 the pairs' order would just miss its mark. Our damage may be among any element and has to last only a picosecond or less, whereas a measurement is put down to one element, and sees only defects that last far longer.", "crystal_in_r²SCAN": {"name": "GaN (wurtzite structure)", "axes_in_which_directions_are_indexed_Å": {"a": [3.188, 0.0, 0.0], "b": [-1.594, 2.761, 0.0], "c": [0.0, 0.0, 5.192]}, "volume_per_atom_Å³": 11.42, "masses_Da": {"Ga": 69.72, "N": 14.01}, "shortest_distance_between_the_supercell's_images_Å": 14.1, "the_struck_atom's_bonds_Å": {"N": [1.95, 1.95, 1.95, 1.96]}, "the_struck_atom's_Bader_charge": 1.6, "mean_Bader_charges": {"Ga": 1.6, "N": -1.6}}, "direction": {"name": "random direction 2, along [−0.7 1 −0.3 0.12], 50° from pointing at a bonded neighbour", "unit_vector": [-0.672, 0.729, 0.129], "atoms_near_its_line": [{"element": "N", "ahead_Å": 0.25, "aside_Å": 1.94}, {"element": "N", "ahead_Å": 0.32, "aside_Å": 1.92}, {"element": "N", "ahead_Å": 1.26, "aside_Å": 1.49}, {"element": "Ga", "ahead_Å": 3.08, "aside_Å": 0.81}, {"element": "N", "ahead_Å": 3.34, "aside_Å": 1.69}, {"element": "N", "ahead_Å": 3.4, "aside_Å": 1.54}]}, "threshold_displacement_energy_in_r²SCAN": {"for_any_lasting_damage": {"eV": 34.2, "between_eV": [32.6, 35.7]}, "for_a_vacancy_and_an_interstitial": {"eV": 34.2, "between_eV": [32.6, 35.7]}, "about": "Each is the middle of the two kicks that it lies between. The second needs an empty site: one that is left over when as many sites as possible are each given an atom of their own, within 0.8 of their shortest bond, or 0.65 for an atom of another element that has a nearer site. The second is usually sought up to three times the first, or 153 eV. The first also counts switched bonds and swapped atoms, if they cost over 0.5 eV. Either counts damage among any of the crystal's elements, and not only the struck one."}, "kicks_tried_in_r²SCAN": [{"kick_eV": 11.9, "outcome": "no damage: the crystal healed", "farthest_move_of_the_struck_atom_Å": 1.87, "most_kinetic_energy_of_another_atom_eV": 2.5, "fs": 203, "steps": 66, "drift_in_energy_as_percent_of_the_kick": 0.8}, {"kick_eV": 14.3, "outcome": "no damage: the crystal healed", "farthest_move_of_the_struck_atom_Å": 2.05, "most_kinetic_energy_of_another_atom_eV": 2.6, "fs": 208, "steps": 69, "drift_in_energy_as_percent_of_the_kick": 0.7}, {"kick_eV": 17.2, "outcome": "no damage: the crystal healed", "farthest_move_of_the_struck_atom_Å": 2.25, "most_kinetic_energy_of_another_atom_eV": 3.1, "fs": 205, "steps": 70, "drift_in_energy_as_percent_of_the_kick": 0.4}, {"kick_eV": 20.6, "outcome": "no damage: the crystal healed", "farthest_move_of_the_struck_atom_Å": 2.48, "most_kinetic_energy_of_another_atom_eV": 4.0, "fs": 206, "steps": 76, "drift_in_energy_as_percent_of_the_kick": 0.2}, {"kick_eV": 24.8, "outcome": "no damage: the crystal healed", "farthest_move_of_the_struck_atom_Å": 2.74, "most_kinetic_energy_of_another_atom_eV": 5.2, "fs": 223, "steps": 86, "drift_in_energy_as_percent_of_the_kick": 0.3}, {"kick_eV": 29.7, "outcome": "no damage: the crystal healed", "farthest_move_of_the_struck_atom_Å": 3.05, "most_kinetic_energy_of_another_atom_eV": 6.5, "fs": 250, "steps": 99, "drift_in_energy_as_percent_of_the_kick": 0.2}, {"kick_eV": 32.6, "outcome": "no damage: the crystal healed", "farthest_move_of_the_struck_atom_Å": 3.26, "most_kinetic_energy_of_another_atom_eV": 7.3, "fs": 307, "steps": 120, "drift_in_energy_as_percent_of_the_kick": -0.5}, {"kick_eV": 35.7, "outcome": "damage (empty sites: 1 Ga; atoms between sites or sharing one: 2 Ga)", "farthest_move_of_the_struck_atom_Å": 4.21, "most_kinetic_energy_of_another_atom_eV": 8.1, "stored_energy_eV": 11.77, "fs": 647, "steps": 217, "drift_in_energy_as_percent_of_the_kick": 0.0}], "course_of_the_weakest_damaging_kick_in_r²SCAN": {"kick_eV": 35.7, "columns": ["fs", "the struck atom's distance from its site, Å", "its kinetic energy, eV", "the cell's potential energy, eV"], "rows": [[5.66, 0.56, 33.44, 2.18], [7.95, 0.77, 31.73, 3.62], [11.46, 1.09, 28.99, 5.59], [17.65, 1.62, 22.25, 11.23], [26.18, 2.17, 11.78, 15.79], [38.89, 2.71, 7.35, 15.8], [57.61, 3.22, 1.3, 24.35], [87.96, 3.49, 0.13, 26.02], [129.76, 3.51, 0.16, 26.44], [194.95, 3.45, 0.12, 22.48], [290.02, 3.69, 0.24, 21.68], [436.63, 4.18, 0.01, 19.14]], "highest_potential_energy": {"eV": 27.45, "as_percent_of_the_kick": 77, "fs": 110.1, "the_struck_atom's_distance_from_its_site_Å": 3.52}, "most_kinetic_energy_of_another_atom": {"element": "Ga", "eV": 8.08, "fs": 31.5}, "closest_approaches_Å": {"Ga–Ga": 1.66, "Ga–N": 1.54, "N–N": 2.25}, "error_of_the_PAW_files_for_two_free_atoms_that_close_as_percent_of_the_kick": {"Ga–Ga": 1.3, "Ga–N": 0.3}}, "what_it_leaves_in_r²SCAN": {"kick_eV": 35.7, "the_struck_atom_ends": "sharing a site of Ga with an atom of Ga, 3.9 Å from its start", "empty_sites": [{"element": "Ga", "from_the_struck_atom's_site_Å": 0.0}], "atoms_out_of_place": 2, "those_atoms": [{"atom": "the struck Ga (number 0)", "moved_Å": 3.88, "nearest_site": "Ga", "from_that_site_Å": 1.04, "from_the_nearest_empty_site_or_its_periodic_image_Å": 3.88, "shares_that_site_with_number": 185, "neighbours_Å": [["N", 1.83], ["N", 1.95], ["N", 1.98], ["N", 2.08], ["Ga", 2.45], ["Ga", 2.57], ["Ga", 2.67], ["Ga", 2.68]]}, {"atom": "another Ga (number 185)", "moved_Å": 1.61, "nearest_site": "Ga", "from_that_site_Å": 1.61, "from_the_nearest_empty_site_or_its_periodic_image_Å": 5.67, "shares_that_site_with_number": 0, "neighbours_Å": [["N", 1.85], ["N", 2.11], ["N", 2.19], ["N", 2.23], ["N", 2.26], ["Ga", 2.45], ["Ga", 2.5], ["Ga", 2.53]]}], "atoms_that_took_a_like_atom's_site": 0, "stored_energy_eV": 11.77, "stored_as_percent_of_the_kick": 33}, "energies_by_method": {"about": "Single points in VASP, without spin, on the r²SCAN structures from the kick of 35.7 eV, each less the perfect cell's energy in the same method. They show how far the methods agree on the energies behind the threshold, and aren't thresholds themselves.", "potential_energy_of_its_highest_frame": {"r²SCAN": {"eV": 27.45}, "PBEsol": {"eV": 25.64, "percent_over_r²SCAN": -6.6}, "RPBE": {"eV": 26.24, "percent_over_r²SCAN": -4.4}, "HSE06": {"eV": 27.58, "percent_over_r²SCAN": 0.5}, "with_other_settings": {"r²SCAN on four k-points": {"eV": 27.44, "percent_over_r²SCAN": -0.1}, "r²SCAN at 900 eV, with the PAW files Ga_d_GW, N_h_GW": {"eV": 27.39, "percent_over_r²SCAN": -0.2}}, "the_methods_agree_on_its_sign": true}, "energy_stored_in_the_relaxed_damage": {"r²SCAN": {"eV": 11.76}, "PBEsol": {"eV": 11.12, "percent_over_r²SCAN": -5.5}, "RPBE": {"eV": 11.44, "percent_over_r²SCAN": -2.7}, "HSE06": {"eV": 11.77, "percent_over_r²SCAN": 0.1}, "with_other_settings": {"r²SCAN on four k-points": {"eV": 11.75, "percent_over_r²SCAN": -0.1}, "r²SCAN at 900 eV, with the PAW files Ga_d_GW, N_h_GW": {"eV": 11.74, "percent_over_r²SCAN": -0.2}}, "the_methods_agree_on_its_sign": true}, "spin": "In r²SCAN, a start from parallel moments on the atoms around the damage finds no lower state with spin."}, "projectiles_from_r²SCAN's_threshold_for_any_damage": {"about": "The least energy with which each could hand a free atom of this element 34.2 eV, in one head-on collision. These aren't a real ion's thresholds: it loses energy on its way in and pushes on several atoms at once, but in a compound can hand on more by way of another element's atom.", "ions_eV": {"H": 609.0, "He": 167.0, "B": 73.6, "F": 50.8, "Ar": 36.9, "As": 34.2, "Xe": 37.7}, "electron_keV": 660.0}, "repeats": [{"method": "PBEsol in place of r²SCAN, at its own lattice constants", "about": "Its search began at the main one's two deciding kicks, and has the same steps of 9.5%, so a smaller change may not show. Even two runs of one kick with the same settings can end differently, as tiny differences grow, so a change needn't come from what was altered.", "threshold_for_any_lasting_damage_eV": 41.0, "percent_over_the_main_one": 20, "kicks_that_left_no_damage_eV": [32.6, 35.7, 39.1], "kicks_that_left_damage_eV": [42.8]}], "structures": {"about": "Lengths are in Å, positions are Cartesian, and atoms are counted from 0.", "primitive_cell": {"symbols": ["Ga", "Ga", "N", "N"], "cell": [[3.1878, 0.0, 0.0], [-1.5939, 2.7608, 0.0], [0.0, 0.0, 5.1916]], "positions": [[0.0, 1.8405, 0.0001], [1.5939, 0.9203, 2.5959], [0.0, 1.8405, 1.956], [1.5939, 0.9203, 4.5518]]}, "struck_atom_of_the_primitive_cell": 0, "supercell_in_primitive_vectors": [[3, 3, -2], [-3, -3, -2], [1, 5, 0]], "struck_atom_of_the_supercell": {"number": 0, "starts_at": [-3.187, -3.683, -10.383]}, "supercell_after_the_kick_of_35.7_eV": {"symbols": ["Ga", "Ga", "N", "N", "Ga", "Ga", "N", "N", "Ga", "Ga", "N", "N", "Ga", "Ga", "N", "N", "Ga", "Ga", "N", "N", "Ga", "Ga", "N", "N", "Ga", "Ga", "N", "N", "Ga", "Ga", "N", "N", "Ga", "Ga", "N", "N", "Ga", "Ga", "N", "N", "Ga", "Ga", "N", "N", "Ga", "Ga", "N", "N", "Ga", "Ga", "N", "N", "Ga", "Ga", "N", "N", "Ga", "Ga", "N", "N", "Ga", "Ga", "N", "N", "Ga", "Ga", "N", "N", "Ga", "Ga", "N", "N", "Ga", "Ga", "N", "N", "Ga", "Ga", "N", "N", "Ga", "Ga", "N", "N", "Ga", "Ga", "N", "N", "Ga", "Ga", "N", "N", "Ga", "Ga", "N", "N", "Ga", "Ga", "N", "N", "Ga", "Ga", "N", "N", "Ga", "Ga", "N", "N", "Ga", "Ga", "N", "N", "Ga", "Ga", "N", "N", "Ga", "Ga", "N", "N", "Ga", "Ga", "N", "N", "Ga", "Ga", "N", "N", "Ga", "Ga", "N", "N", "Ga", "Ga", "N", "N", "Ga", "Ga", "N", "N", "Ga", "Ga", "N", "N", "Ga", "Ga", "N", "N", "Ga", "Ga", "N", "N", "Ga", "Ga", "N", "N", "Ga", "Ga", "N", "N", "Ga", "Ga", "N", "N", "Ga", "Ga", "N", "N", "Ga", "Ga", "N", "N", "Ga", "Ga", "N", "N", "Ga", "Ga", "N", "N", "Ga", "Ga", "N", "N", "Ga", "Ga", "N", "N", "Ga", "Ga", "N", "N"], "cell": [[4.7818, 8.2823, -10.3832], [-4.7818, -8.2823, -10.3832], [-4.7818, 13.8038, 0.0]], "positions": [[-6.34, -2.05, -8.81], [-1.63, -4.57, -7.83], [-3.2, -3.66, -8.24], [-1.57, -4.62, -5.82], [-4.67, -0.86, -10.52], [-3.19, -1.88, -7.79], [-4.86, -0.86, -8.37], [-3.17, -1.82, -5.79], [-6.38, 1.89, -10.42], [-4.68, 1.09, -7.9], [-6.38, 1.88, -8.45], [-4.87, 0.84, -5.9], [-7.97, 4.62, -10.39], [-6.38, 3.73, -7.78], [-7.97, 4.6, -8.43], [-6.38, 3.68, -5.83], [-1.59, -0.93, -15.57], [-0.01, -1.84, -12.97], [-1.58, -0.93, -13.64], [0.01, -1.84, -11.03], [-1.61, -0.96, -10.39], [-0.02, -1.84, -7.79], [-1.61, -0.91, -8.42], [0.01, -1.84, -5.83], [-1.57, -0.92, -5.18], [0.0, -1.82, -2.6], [-1.59, -0.91, -3.23], [-0.01, -1.82, -0.64], [-3.17, 1.83, -15.58], [-1.59, 0.9, -12.97], [-3.18, 1.84, -13.62], [-1.56, 0.93, -11.02], [-3.14, 1.86, -10.44], [-1.55, 0.91, -7.8], [-3.11, 1.89, -8.47], [-1.6, 0.92, -5.85], [-3.17, 1.82, -5.21], [-1.59, 0.93, -2.59], [-3.21, 1.82, -3.27], [-1.61, 0.9, -0.64], [-4.77, 4.6, -10.38], [-3.17, 3.73, -7.79], [-4.77, 4.6, -8.42], [-3.19, 3.66, -5.83], [-4.78, 4.6, -5.2], [-3.2, 3.67, -2.63], [-4.79, 4.6, -3.24], [-3.27, 3.64, -0.68], [-6.39, 7.42, -10.38], [-4.79, 6.47, -7.79], [-6.38, 7.36, -8.42], [-4.77, 6.43, -5.82], [0.0, 1.84, -15.57], [1.59, 0.92, -12.98], [0.0, 1.84, -13.62], [1.6, 0.92, -11.02], [0.01, 1.85, -10.39], [1.61, 0.92, -7.8], [0.03, 1.85, -8.43], [1.6, 0.91, -5.85], [0.0, 1.83, -5.2], [1.59, 0.93, -2.6], [0.0, 1.82, -3.27], [1.61, 0.9, -0.65], [0.03, 1.85, -0.01], [1.6, 0.94, 2.59], [0.0, 1.81, 1.95], [1.59, 0.91, 4.55], [-1.59, 4.57, -15.58], [0.0, 3.68, -12.99], [-1.6, 4.61, -13.61], [0.0, 3.69, -11.03], [-1.58, 4.61, -10.38], [0.0, 3.69, -7.79], [-1.58, 4.62, -8.42], [0.01, 3.67, -5.84], [-1.58, 4.59, -5.18], [0.06, 3.66, -2.58], [-1.59, 4.59, -3.23], [-0.04, 3.56, -0.73], [-3.29, 7.31, -15.39], [-1.61, 6.44, -12.92], [-3.22, 7.38, -13.5], [-1.6, 6.44, -10.99], [-3.21, 7.38, -10.37], [-1.6, 6.46, -7.78], [-3.19, 7.38, -8.41], [-1.59, 6.43, -5.82], [-3.18, 7.36, -5.18], [-1.58, 6.41, -2.61], [-3.18, 7.36, -3.19], [-1.6, 6.43, -0.5], [-4.79, 10.12, -15.57], [-3.21, 9.23, -12.91], [-4.76, 10.12, -13.65], [-3.15, 9.23, -10.98], [-4.83, 10.12, -10.38], [-3.2, 9.22, -7.78], [-4.78, 10.14, -8.41], [-3.18, 9.2, -5.81], [-4.79, 10.12, -5.19], [-3.19, 9.23, -2.62], [-4.79, 10.13, -3.23], [-3.2, 9.25, -0.65], [1.6, 4.58, -15.64], [3.17, 3.68, -13.01], [1.59, 4.61, -13.64], [3.18, 3.67, -11.04], [1.59, 4.6, -10.38], [3.16, 3.68, -7.79], [1.59, 4.6, -8.42], [3.21, 3.67, -5.85], [1.61, 4.59, -5.18], [3.18, 3.68, -2.52], [1.61, 4.6, -3.26], [3.35, 3.6, -0.69], [0.12, 7.3, -15.37], [1.63, 6.42, -12.93], [0.02, 7.37, -13.49], [1.6, 6.43, -10.99], [0.0, 7.36, -10.37], [1.59, 6.45, -7.78], [0.0, 7.37, -8.41], [1.6, 6.43, -5.83], [0.01, 7.34, -5.17], [1.62, 6.41, -2.54], [-0.01, 7.35, -3.21], [1.62, 6.57, -0.68], [-1.6, 10.17, -15.53], [0.0, 9.22, -12.92], [-1.6, 10.12, -13.6], [0.0, 9.2, -10.99], [-1.59, 10.13, -10.35], [0.0, 9.2, -7.77], [-1.59, 10.14, -8.4], [0.01, 9.19, -5.81], [-1.59, 10.12, -5.19], [0.01, 9.21, -2.61], [-1.59, 10.13, -3.23], [-0.01, 9.28, -0.64], [-3.2, 12.89, -15.57], [-1.61, 11.97, -12.96], [-3.19, 12.88, -13.62], [-1.6, 11.97, -11.01], [-3.2, 12.88, -10.38], [-1.6, 11.98, -7.78], [-3.19, 12.89, -8.43], [-1.59, 11.97, -5.83], [-3.19, 12.88, -5.2], [-1.59, 11.98, -2.6], [-3.19, 12.88, -3.24], [-1.59, 11.98, -0.64], [3.18, 7.37, -10.38], [4.77, 6.49, -7.79], [3.17, 7.37, -8.42], [4.8, 6.42, -5.85], [1.6, 10.1, -10.38], [3.19, 9.21, -7.79], [1.58, 10.11, -8.42], [3.19, 9.19, -5.83], [-0.01, 12.88, -10.39], [1.58, 11.94, -7.78], [0.01, 12.9, -8.43], [1.59, 11.97, -5.83], [0.0, 12.87, -5.18], [1.59, 11.97, -2.6], [0.0, 12.9, -3.23], [1.61, 11.97, -0.64], [-1.59, 15.64, -15.58], [-0.01, 14.72, -13.0], [-1.6, 15.64, -13.62], [-0.01, 14.72, -11.03], [-1.61, 15.65, -10.39], [0.03, 14.72, -7.76], [-1.55, 15.64, -8.43], [0.0, 14.72, -5.82], [-1.62, 15.64, -5.18], [-0.05, 14.73, -2.52], [-1.61, 15.64, -3.25], [0.0, 14.69, -0.6], [3.22, 12.63, -10.55], [4.84, 11.95, -7.83], [3.17, 12.71, -8.54], [4.76, 11.95, -5.82], [1.52, 15.71, -10.5], [3.22, 16.07, -6.91], [1.67, 15.68, -8.4], [3.19, 14.77, -5.59], [-0.04, 18.44, -10.43], [1.51, 17.63, -7.89], [-0.06, 18.45, -8.47], [1.69, 17.39, -5.91]]}}, "run_times": ["r²SCAN relaxation of the crystal's own cell in VASP (4 atoms): 282 s on 16 vCPUs (AMD EPYC).", "r²SCAN relaxation in VASP (192 atoms): 1,568 s on 32 vCPUs (AMD EPYC).", "a leg of a r²SCAN trajectory in VASP, 16 runs (192 atoms): 1,718 to 7,409 s each on 32 vCPUs (AMD EPYC, Intel Xeon).", "r²SCAN relaxation after a trajectory, in VASP (192 atoms): 2,598 s on 32 vCPUs (Intel Xeon).", "single points in VASP (r²SCAN, PBEsol, RPBE), 3 runs (192 atoms): 425 to 583 s each on 32 vCPUs (Intel Xeon).", "single point in VASP (r²SCAN), 7 runs (192 atoms): 625 to 1,922 s each on 32 vCPUs (AMD EPYC, Intel Xeon).", "single points in VASP (r²SCAN, HSE06), 3 runs (192 atoms): 3,421 to 4,206 s each on 32 vCPUs (AMD EPYC).", "r²SCAN single point in VASP, with Bader's charges by critic2 (192 atoms): 369 s on 32 vCPUs (AMD EPYC).", "PBEsol relaxation of the crystal's own cell in VASP (4 atoms): 25 s on 16 vCPUs (Intel Xeon).", "PBEsol relaxation in VASP (192 atoms): 653 s on 32 vCPUs (AMD EPYC).", "a leg of a PBEsol trajectory in VASP, 8 runs (192 atoms): 2,217 to 7,299 s each on 32 vCPUs (AMD EPYC, Intel Xeon).", "PBEsol relaxation after a trajectory, in VASP, 2 runs (192 atoms): 969 to 1,700 s each on 32 vCPUs (AMD EPYC, Intel Xeon)."]}